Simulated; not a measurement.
{"formula": "GaTiSnCl6", "space_group": "C2", "property": "Mössbauer parameters", "of": {"nucleus": "119Sn"}, "method": {"name": "r²SCAN+rVV10", "program": "dft", "known_error": "In our tests its isomer shifts missed 27 measured ones by 0.12 mm/s on average, and its splittings were typically a quarter off, and too large for tin(II)."}, "notes": ["The parameters are for atoms at rest. Velocities are for the γ ray of 23.87 keV. They are calculated without the U, on the structure and in the magnetic order that r²SCAN+U+rVV10 gave. The splitting has the sign of eQVzz, for the excited level's tabulated quadrupole moment Q of −132 mb (Stone, IAEA, INDC(NDS)-0833, 2021).", "The hyperfine field rests on the calculated magnetic order, leaves out its orbital and dipolar parts, and isn't given as a value. At Sb in Pd₂MnSb it was 15% too large (Phys. Rev. C 13, OSTI 7362589).", "The isomer shift is against CaSnO₃ or SnO₂, from the density at the nucleus by a straight line that is fitted to the measured shifts of 27 sites. How well it ranks similar crystals hasn't been tested.", "Spin–orbit coupling is left out, which can move the gradients at and beside Sn. In our tests it moved some heavy elements' by next to nothing, and Bi's in Bi₂Se₃ by over half.", "The gradients are those of the magnetic state, whose order, uneven filling of the orbitals or slight distortion can give a site a gradient or an asymmetry that the structure's symmetry forbids.", "Where the asymmetry is near 1, the signs and Vzz's axis say little.", "The remaining notes are on the crystal's structure and ground state.", "In our tests on five chlorides and bromides, the gap in r²SCAN with a U was up to 1.5 eV too narrow.", "r²SCAN+U+rVV10 can choose the wrong magnetic order, or give one to a crystal that really has none.", "A U can give moments to a compound with one d electron that really has none, as it does the metal SrVO₃, and VO₂, whose ions really pair.", "With a U, an order of the d orbitals can distort a crystal far more than it really does."], "caution": "The crystal's structure or ground state is in some doubt; see the notes after the results.", "values": {"sites": {"Sn": {"isomer_shift_mm_per_s": 4.14, "quadrupole_splitting_mm_per_s": 0.57, "Vzz_1e21_V_per_m2": 6.0, "asymmetry": 1.0, "contact_hyperfine_field_T": null}}}, "structure": {"cell": {"a": 7.357, "b": 11.058, "c": 6.077, "beta": 91.56}, "sites": [["Ga", "2a", 0, 0, 0], ["Ti", "2b", 0, 0.3227, 0.5], ["Sn", "2b", 0, 0.6714, 0.5], ["Cl", "4c", 0.1461, 0.4861, 0.7252], ["Cl", "4c", 0.1669, 0.1682, 0.723], ["Cl", "4c", 0.2371, 0.3212, 0.2442]], "relaxed_in": "r²SCAN+U+rVV10 (U = 1.4 eV on Ti)", "starting_structure": "a calculated one from the Alexandria database"}, "ground_state": {"method": "r²SCAN+U+rVV10", "program": "dft", "energy_above_hull_meV_per_atom": 85, "magnetic_order": "ferromagnetic", "kind_of_order_is_decided_in_this_method": false}, "notes_on_the_results": {"notes": ["At Sn the asymmetry is so near 1 that the quadrupole splitting and Vzz have no sign.", "At Sn the calculation gives a contact hyperfine field of −9.9 T, counted as positive along the crystal's net spin moment.", "By Löwdin's projections, Sn's valence shell holds 1.92 s and 1.34 p electrons, of which the p orbital along the axis of Vzz holds 0.48 electrons, and the two across it 0.43 each on average. These counts move charge from anions to cations, so they compare only between sites with like neighbours, and to about 0.03 electron. In our tests an imbalance of under 0.2 electron followed the gradient poorly. In a few test crystals an s electron was worth about +3.6 mm/s of shift, and a p electron −0.4.", "The remaining notes are on the crystal's structure and ground state.", "The crystal's relaxation began in space group P312 with 9 atoms in the primitive cell, and didn't keep that symmetry.", "The magnetic order is undecided, since the lowest states are too close to rank with confidence.", "The gap depends on the order: in r²SCAN+U+rVV10 and on the same k-points, another state, with opposed spins and no net moment, has a gap that is 0.16 eV wider.", "The electrons with a U may settle in several states, and this is the lowest that a search found in this cell."]}, "run_times": {"this_property": ["r²SCAN+rVV10 single point (9 atoms, 36 k-points, spin-polarised): 44 s on 4 vCPUs (Intel Xeon).", "r²SCAN+rVV10 single point, 2 runs (9 atoms, 150 k-points, spin-polarised): 35 to 41 s each on 16 vCPUs (Intel Xeon).", "r²SCAN+rVV10 single point with electric field gradients (9 atoms, 150 k-points, spin-polarised): 44 s on 16 vCPUs (Intel Xeon).", "Together these used 35 vCPU-minutes."]}}